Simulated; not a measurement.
{"formula": "Ba2MgBiSb", "space_group": "Cmc2_1", "property": "point defect", "of": {"defect": "Bi on Sb's site"}, "method": {"name": "HSE06 supercell at one k-point, with the atoms held where r²SCAN+rVV10 left them after a search in PBEsol, and corrected for its size", "program": "VASP 6.6.1, with our DFT code for the band gap and the permittivities, and pydefect 0.10.1 for the correction"}, "notes": ["Charges from +2 to −2 were calculated, in a supercell of 50 atoms whose images lie 12.8 Å apart. There, at one mean-value k-point, away from Γ, VASP relaxed 15 defect structures with PBEsol, and then, with r²SCAN+rVV10, the best at each charge that the defect held. A relaxation stops, often at its first step in the second functional, once it is predicted to gain under 4 meV more in the first or 8 meV in the second, and that gain is counted. One that runs out of steps may have up to 50 meV left. The size correction (after Kumagai and Oba) uses a static permittivity of 15.3 to 15.9 by axis.", "An electron that might trap itself beside it wasn't sought. Only the nearest neighbours are listed, so longer bonds may be left out.", "The remaining notes are on the crystal's structure and ground state.", "The ground state's two gaps alone don't show whether spin–orbit coupling has inverted the bands.", "Without spin–orbit coupling, the gap in r²SCAN+rVV10 of a compound of Pb, Bi or Po can be far wider than the real one, as it is in PbTe and Bi₂Te₃.", "With spin–orbit coupling a gap in r²SCAN+rVV10 is usually too narrow, unless the bands are inverted, so it needn't be nearer the real one than the gap without."], "caution": "Some of these results are doubtful; see the notes after them.", "values": {"host_band_gap_eV": 1.19, "stable_charges": [0], "transition_levels": []}, "structure": {"cell": {"a": 4.957, "b": 18.597, "c": 8.423}, "sites": [["Ba", "4a", 0, 0.033, 0], ["Ba", "4a", 0, 0.2022, 0.3171], ["Mg", "4a", 0, 0.4085, 0.145], ["Bi", "4a", 0, 0.1693, 0.7258], ["Sb", "4a", 0, 0.44, 0.7946]], "relaxed_in": "r²SCAN+rVV10", "starting_structure": "a calculated one from the Open Quantum Materials Database"}, "ground_state": {"method": "r²SCAN+rVV10", "program": "our DFT code", "energy_above_hull_meV_per_atom": 5, "magnetic_order": "none"}, "notes_on_the_results": {"notes": ["VASP then ran HSE06 on one of the defect's structures and on the perfect cell, with the atoms held. Those are the states that were stable in r²SCAN or might become so, and the hybrid hasn't tested any other charge. The valence-band top is the perfect cell's highest level, moved by r²SCAN's step from its k-point to the true top, and the gap of 1.2 eV is HSE06's by our DFT code. These values leave out spin–orbit coupling, which narrows the ground state's gap by 0.30 eV.", "The defect is neutral at every Fermi level, with no level found in the gap. No positive state was found to be stable in the gap. No negative state was found to be stable in the gap.", "Counting from the valence-band top, the study from r²SCAN+rVV10's energies, in the same gap, has no level in the gap.", "At a charge of 0, it has 2 Mg at 3.07 to 3.15 Å and 6 Ba at 3.53 to 3.63 Å, where Sb had 2 Mg at 3.01 to 3.09 Å and 6 Ba at 3.48 to 3.63 Å.", "Another form of this crystal is 1 meV per atom lower, so this one may be unstable to a distortion that this supercell can't hold."], "on_the_method": {"known_error": "This sort of defect wasn't checked systematically, but donors' levels deeper than 0.1 eV were 0.3 eV from measured ones on average, and anion vacancies' 0.5 eV."}}, "run_times": {"this_property": ["Our DFT code, r²SCAN single point, 2 runs (10 atoms): 15 s (24 k-points) and 37 s (144 k-points) on 4 vCPUs (AMD EPYC).", "Our DFT code, r²SCAN single point with band energies, 2 runs (10 atoms, 24 k-points): 18 s (bands at 9 k-points) and 37 s (bands at 47 k-points) on 4 vCPUs (AMD EPYC).", "Our DFT code, HSE06 single point with band energies (10 atoms, 48 k-points, bands at 2 k-points): 1.8 min on 32 vCPUs (AMD EPYC).", "Our DFT code, r²SCAN single point with band energies (10 atoms, 48 k-points, bands at 4 k-points): 18 s on 4 vCPUs (AMD EPYC).", "Our DFT code, r²SCAN DFPT Γ-point phonons, permittivity and Born charges with their ground state (10 atoms, 60 k-points, 225-point k-mesh for the density and further k-points of its own for the field's response): 2.5 min on 16 vCPUs (AMD EPYC).", "pydefect, finite-size charge corrections, 13 runs: 1 to 3 s each on 4 vCPUs (AMD EPYC), summing to 22 s.", "Its runs, timed or not, include those on the perfect crystal, and the semilocal search for the defect's structures."]}}